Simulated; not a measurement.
{"formula": "SrIr2Sb2", "space_group": "P2_1/m", "property": "plasma frequency and Fermi velocity", "method": {"name": "r²SCAN", "program": "The DFT code and BoltzTraP2 26.3.1", "known_error": "In our tests on 28 metals, its plasma frequencies missed the measured ones by 13% in the median and were mostly too high, most of all in the magnets Fe and FeSn, at 1.7 and 2.6 times the measured."}, "notes": ["BoltzTraP2 interpolated the bands from 1901 irreducible k-points. The sums over the Fermi surface are at 300 K, without spin–orbit coupling. The plasma frequency is Drude's, unscreened. All electrons are taken to have one mean free path λ, which isn't calculated. Correlations that make electrons heavier are left out."], "values": {"plasma_frequency_eV": 3.68, "rms_fermi_velocity_1e5_m_per_s": 4.9, "resistivity_times_mean_free_path_1e-16_ohm_m2": 19.0, "lowest_plasma_frequency_eV": 2.37, "highest_plasma_frequency_eV": 4.62, "resistivity_times_mean_free_path_along_best_axis_1e-16_ohm_m2": 12.3, "resistivity_times_mean_free_path_along_worst_axis_1e-16_ohm_m2": 46.5}, "structure": {"cell": {"a": 4.7, "b": 4.602, "c": 10.313, "beta": 92.07}, "sites": [["Sr", "2e", 0.2399, 0.25, 0.2492], ["Ir", "2e", 0.2621, 0.25, 0.6218], ["Ir", "2e", 0.8101, 0.25, 0.0043], ["Sb", "2e", 0.2929, 0.25, 0.8775], ["Sb", "2e", 0.7525, 0.25, 0.5026]], "relaxed_in": "r²SCAN", "starting_structure": "a calculated one from the Open Quantum Materials Database"}, "ground_state": {"method": "r²SCAN", "program": "dft", "energy_above_hull_meV_per_atom": 26, "magnetic_order": "none"}, "notes_on_the_results": {"notes": ["The plasma frequency is 4.62 eV along b, 3.69 at 7° from a and 2.37 at 7° from the normal to the ab plane, with a root mean square of 3.68. On their own k-mesh, these sums have 0.48 states per eV and atom at the Fermi level.", "The resistivity times λ is 12.3 × 10⁻¹⁶ Ω m² along b, 18.2 at 5° from a and 46.5 at 5° from the normal to the ab plane, with a harmonic mean of 19.0."]}, "run_times": {"this_property": ["r²SCAN single point with band energies, 8 runs (10 atoms, 196 k-points): from 14 s (bands at 105 k-points) to 35 s (bands at 950 k-points) on 16 vCPUs (AMD EPYC), summing to 2.8 min.", "BoltzTraP2, band interpolation and Boltzmann transport, 4 runs (10 atoms, 8 bands): from 4 s (105 irreducible k-points) to 22 s (1,901 irreducible k-points) on 4 vCPUs (AMD EPYC), summing to 40 s.", "Together these used 47 vCPU-minutes."]}}